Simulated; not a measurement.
{"material": "amorphous SiO₂/largely crystalline HfO₂ with an oxide layer of 50% Nb and 50% W", "family": "dipole layers between amorphous silica and largely crystalline hafnia", "design": {"dopant": "W", "codopant": "Nb", "share": 50}, "added_cations_1e14_per_cm2": {"Nb": 3.63, "W": 3.63}, "method": "Learned potentials made this structure. NEP89 quenched the two films, and PET-MAD relaxed them, and then, with every mass set to 25 u, melted the middle of the stack at 5000 K, held it at 3200 K for 4.5 ps, cooled it to 1400 K in 9 ps and then to 100 K, and relaxed it. r²SCAN at 500 eV (PAW, Γ point, dipole correction) then relaxed it for up to 12 steps, towards 0.12 eV/Å. Atoms tagged 0 stayed where the potentials put them, and those tagged 2 moved as one body. The undoped stacks' and crystalline oxides' values were calculated beforehand in the DFT code, with the same PAW files. A threshold shift is the vacuum step of a blank, which is the same stack with a layer of HfO₂, less this stack's.", "check_against_measurements": "This method missed its check: for six elements, differences between mean shifts were 0.32 V off, where 0.25 was allowed and predicting no change gives 0.44. That supports a large change's direction, and not its size. The other quantities are unchecked. No measured shift was compared for Nb. No measured shift was compared for W.", "limits": "There is no silicon channel, gate metal or fixed charge, and the layer was put at the interface by hand. The potentials have no explicit long-range electrostatics. PET-MAD's energies favour large dipoles more than r²SCAN's do, so it probably exaggerates differences between layers. The slab's free faces can set its gap. The melt's height is fixed by an assumed volume for each oxide, which the added thickness mostly repeats.", "note": "This is one small glass. Its step scatters from glass to glass by 0.6 to 1.2 V, depending on the layer, so only the mean of many is a prediction. A state's shares are as the DFT code divides it among the atoms, and another division would give other shares.", "zero_of_the_shifts": "The blank only adds HfO₂ to HfO₂, which should shift nothing, yet its vacuum step lies 0.26 ± 0.05 V from that of the stack with no layer, for an unknown cause. So the zero of these shifts is unsure by about that much, and those from the blank were mostly more negative than the measured ones. This layer's mean shift is negative from the blank and positive from the stack with no layer, so the calculation doesn't show which way it moves a threshold.", "threshold_shift_of_all_cells_V": {"mean": -0.251, "standard_error": 0.067, "cells": 125, "mean_from_the_stack_with_no_layer": 0.015}, "r2SCAN": {"vacuum_step_hafnia_less_silica_eV": -1.174, "slab_gap_eV": 2.982, "highest_filled_state_shares": {"O": 0.95, "Si": 0.0, "Hf": 0.04, "Nb": 0.01, "W": 0.0}, "lowest_empty_state_shares": {"O": 0.38, "Si": 0.0, "Hf": 0.01, "Nb": 0.07, "W": 0.53}, "threshold_shift_V": 0.198, "largest_force_left_eV_per_angstrom": 0.11, "dopants": {"Nb": {"effective_coordination_number": 4.95, "oxygen_bond_angstrom": 1.936, "share_of_its_oxygens_on_Si": 0.19, "share_of_its_oxygens_on_Hf": 0.48}, "W": {"effective_coordination_number": 4.11, "oxygen_bond_angstrom": 1.801, "share_of_its_oxygens_on_Si": 0.06, "share_of_its_oxygens_on_Hf": 0.31}}, "Si_O_Si_bridges": 45, "oxygens_on_one_Si": 6, "O_O_bonds": 0}, "structure_from_the_learned_potentials": {"cell_angstrom": [10.5, 10.5, 30.0], "elements": "O O O O O O Si O Si Si Si O O O O O Si Si Si O O O O O O Si Si Si O O O Si O O O O Si O O O O Si O O O O Si Si O O Si Si O O Si O O O O O Si Si Si Si O O O Si O O O Si O O Hf O O Hf O Hf O O O Hf O Hf O O O O Hf O Hf Hf Hf Hf O O O O O O Hf O O O Hf O Hf O O O O Hf O O Hf Hf O O O Hf O O Hf O Hf O O O Hf Hf O O O Hf Hf O O O O Hf O O O O O O Nb Nb O W W O O O W O O O O O O W O O O O Nb O O O Nb O", "tags": "101110011011010001010010011000100001011110010000100011110011111001010101211122122221221112212111211211222111121122221212211221122111221221112221111111111111111111111111111111", "positions_angstrom": [[7.637, 2.574, 9.696], [5.072, 6.774, 6.313], [5.802, 5.555, 9.574], [8.175, 4.322, 11.607], [1.072, 8.179, 11.843], [7.881, 7.636, 5.975], [1.552, 8.604, 6.318], [3.644, 6.668, 10.343], [4.167, 5.342, 9.599], [4.148, 9.952, 6.15], [8.213, 0.09, 11.507], [4.131, 4.369, 13.01], [2.979, 3.093, 6.22], [3.675, 8.637, 17.346], [3.766, 5.393, 8.042], [9.77, 1.144, 8.407], [4.413, 2.364, 6.451], [4.381, 7.9, 11.018], [8.202, 1.289, 8.811], [3.458, 4.165, 10.493], [1.189, 4.68, 7.802], [5.832, 3.13, 6.143], [1.738, 0.208, 11.954], [2.469, 7.542, 7.182], [9.342, 5.638, 5.254], [0.961, 6.644, 11.394], [3.304, 0.05, 11.476], [9.357, 4.074, 5.701], [6.7, 7.83, 8.167], [0.802, 9.751, 7.181], [1.067, 6.554, 9.764], [0.252, 5.694, 8.663], [4.373, 0.968, 5.603], [9.897, 6.681, 7.662], [2.63, 5.498, 5.719], [8.022, 6.679, 10.231], [3.447, 0.871, 8.604], [8.392, 1.654, 11.972], [0.62, 9.827, 9.749], [6.129, 2.947, 12.095], [9.99, 6.121, 11.838], [7.42, 2.819, 6.423], [1.883, 1.278, 8.421], [1.829, 3.155, 12.626], [0.444, 3.66, 5.613], [4.423, 2.023, 8.04], [1.805, 4.212, 6.345], [0.62, 0.262, 8.421], [5.821, 8.134, 10.361], [3.784, 10.035, 7.743], [9.432, 7.019, 6.122], [6.34, 7.835, 6.589], [3.359, 9.09, 10.779], [9.721, 4.807, 9.55], [6.61, 6.998, 9.544], [2.024, 5.708, 12.166], [8.34, 2.939, 5.015], [7.462, 1.465, 7.356], [6.982, 7.98, 14.091], [3.715, 0.967, 10.211], [5.469, 3.574, 13.443], [8.939, 5.475, 10.804], [2.833, 4.304, 12.038], [3.541, 6.37, 6.768], [8.438, 3.956, 7.099], [7.927, 0.059, 9.876], [2.795, 9.296, 5.445], [7.55, 2.875, 11.301], [5.598, 9.187, 6.025], [6.981, 9.962, 12.344], [0.24, 7.899, 5.578], [0.629, 9.651, 11.357], [7.758, 3.167, 22.967], [6.432, 8.302, 17.622], [2.428, 6.684, 20.798], [1.125, 1.262, 20.784], [7.757, 10.168, 22.967], [3.919, 1.414, 23.464], [3.662, 10.239, 19.373], [1.254, 6.663, 24.559], [7.801, 1.416, 24.924], [10.286, 6.665, 23.165], [10.285, 3.164, 23.167], [10.226, 4.894, 19.691], [2.548, 4.913, 24.935], [1.254, 3.163, 24.56], [3.603, 8.419, 21.313], [10.21, 8.696, 17.774], [8.849, 3.264, 19.367], [7.801, 4.915, 24.922], [6.508, 3.162, 24.554], [8.931, 4.923, 21.336], [9.171, 4.914, 23.452], [2.195, 3.121, 20.824], [4.919, 8.63, 19.119], [4.956, 1.457, 19.629], [0.108, 1.413, 24.98], [6.101, 3.122, 19.355], [7.586, 3.904, 16.577], [5.362, 1.412, 24.985], [9.201, 10.079, 19.626], [6.06, 5.509, 18.0], [1.254, 10.162, 24.56], [0.107, 4.914, 24.981], [2.508, 6.667, 22.978], [5.46, 6.835, 15.753], [4.877, 4.786, 19.604], [0.827, 3.225, 19.278], [7.508, 3.146, 20.844], [10.284, 10.163, 23.168], [8.085, 6.47, 15.98], [8.891, 1.48, 21.238], [5.032, 10.163, 23.172], [6.508, 6.662, 24.553], [2.549, 1.416, 24.936], [5.361, 8.412, 24.985], [0.82, 2.733, 14.328], [9.171, 1.414, 23.452], [3.662, 1.458, 21.327], [2.506, 3.168, 22.976], [7.759, 6.667, 22.967], [7.588, 6.678, 20.932], [6.36, 4.552, 14.394], [2.549, 8.416, 24.934], [3.921, 8.413, 23.462], [8.874, 8.337, 21.342], [7.553, 10.174, 20.799], [5.361, 4.913, 24.985], [7.8, 8.415, 24.921], [8.527, 9.361, 15.98], [2.402, 10.195, 20.911], [10.051, 1.563, 19.38], [0.107, 8.412, 24.982], [5.032, 3.163, 23.172], [0.891, 6.627, 19.376], [6.508, 10.162, 24.554], [9.172, 8.413, 23.451], [0.922, 0.543, 17.989], [6.368, 8.218, 20.572], [6.39, 1.395, 21.155], [5.033, 6.662, 23.17], [3.919, 4.913, 23.463], [2.506, 10.169, 22.978], [3.668, 4.957, 21.311], [2.152, 3.068, 15.659], [4.414, 4.276, 16.311], [4.814, 7.742, 12.565], [6.379, 5.054, 20.926], [10.218, 0.042, 16.698], [3.899, 2.298, 15.977], [4.364, 0.073, 12.687], [7.026, 8.455, 15.914], [2.922, 9.305, 15.873], [9.623, 9.9, 11.886], [0.116, 1.067, 15.067], [3.081, 0.586, 15.556], [8.97, 4.902, 16.123], [3.963, 6.688, 19.386], [3.582, 3.219, 19.386], [9.916, 4.145, 14.75], [5.04, 2.352, 14.469], [6.181, 10.332, 19.251], [9.055, 1.182, 17.486], [5.914, 5.22, 16.218], [4.664, 1.697, 17.471], [10.056, 4.983, 17.472], [3.688, 8.588, 14.488], [1.188, 4.909, 21.126], [5.599, 9.214, 13.44], [5.845, 9.779, 15.365], [1.1, 8.682, 20.635], [8.849, 6.654, 19.35], [10.073, 8.213, 19.496], [1.198, 9.031, 15.751]]}, "structure_after_r2SCAN": {"cell_angstrom": [10.5, 10.5, 30.0], "elements": "O O O O O O Si O Si Si Si O O O O O Si Si Si O O O O O O Si Si Si O O O Si O O O O Si O O O O Si O O O O Si Si O O Si Si O O Si O O O O O Si Si Si Si O O O Si O O O Si O O Hf O O Hf O Hf O O O Hf O Hf O O O O Hf O Hf Hf Hf Hf O O O O O O Hf O O O Hf O Hf O O O O Hf O O Hf Hf O O O Hf O O Hf O Hf O O O Hf Hf O O O Hf Hf O O O O Hf O O O O O O Nb Nb O W W O O O W O O O O O O W O O O O Nb O O O Nb O", "tags": "101110011011010001010010011000100001011110010000100011110011111001010101211122122221221112212111211211222111121122221212211221122111221221112221111111111111111111111111111111", "positions_angstrom": [[7.648, 2.589, 9.676], [5.072, 6.774, 6.313], [5.847, 5.563, 9.55], [8.225, 4.339, 11.604], [1.088, 8.198, 11.827], [7.881, 7.636, 5.975], [1.552, 8.604, 6.318], [3.713, 6.695, 10.346], [4.215, 5.368, 9.588], [4.148, 9.952, 6.15], [8.224, 0.121, 11.491], [4.244, 4.533, 12.971], [2.979, 3.093, 6.22], [3.822, 8.911, 17.391], [3.766, 5.393, 8.042], [9.77, 1.144, 8.407], [4.413, 2.364, 6.451], [4.44, 7.923, 11.05], [8.202, 1.289, 8.811], [3.526, 4.186, 10.477], [1.189, 4.68, 7.802], [5.832, 3.13, 6.143], [1.747, 0.221, 11.934], [2.469, 7.542, 7.182], [9.342, 5.638, 5.254], [0.993, 6.666, 11.376], [3.318, 0.073, 11.478], [9.357, 4.074, 5.701], [6.7, 7.83, 8.167], [0.802, 9.751, 7.181], [1.083, 6.564, 9.744], [0.252, 5.694, 8.663], [4.373, 0.968, 5.603], [9.897, 6.681, 7.662], [2.63, 5.498, 5.719], [8.074, 6.691, 10.209], [3.447, 0.871, 8.604], [8.432, 1.685, 11.933], [0.623, 9.828, 9.743], [6.167, 3.018, 12.065], [10.028, 6.141, 11.832], [7.42, 2.819, 6.423], [1.883, 1.278, 8.421], [2.006, 3.185, 12.636], [0.444, 3.66, 5.613], [4.423, 2.023, 8.04], [1.805, 4.212, 6.345], [0.62, 0.262, 8.421], [5.886, 8.128, 10.394], [3.784, 10.035, 7.743], [9.432, 7.019, 6.122], [6.34, 7.835, 6.589], [3.413, 9.106, 10.8], [9.748, 4.798, 9.557], [6.65, 7.004, 9.548], [2.064, 5.731, 12.134], [8.34, 2.939, 5.015], [7.462, 1.465, 7.356], [7.134, 8.226, 14.065], [3.726, 0.971, 10.2], [5.574, 3.721, 13.405], [8.979, 5.491, 10.804], [2.942, 4.368, 12.021], [3.541, 6.37, 6.768], [8.438, 3.956, 7.099], [7.932, 0.062, 9.862], [2.795, 9.296, 5.445], [7.583, 2.904, 11.279], [5.598, 9.187, 6.025], [6.942, 10.066, 12.283], [0.24, 7.899, 5.578], [0.632, 9.67, 11.352], [8.017, 3.532, 22.92], [6.598, 8.526, 17.594], [2.682, 7.029, 20.749], [1.385, 1.619, 20.724], [8.016, 10.534, 22.92], [4.178, 1.779, 23.417], [3.891, 10.603, 19.324], [1.513, 7.028, 24.512], [8.06, 1.781, 24.877], [10.545, 7.03, 23.118], [10.544, 3.53, 23.12], [10.486, 5.253, 19.649], [2.808, 5.278, 24.888], [1.513, 3.528, 24.513], [3.887, 8.782, 21.233], [10.382, 9.022, 17.751], [9.098, 3.639, 19.312], [8.06, 5.28, 24.875], [6.768, 3.527, 24.507], [9.191, 5.286, 21.293], [9.43, 5.279, 23.404], [2.46, 3.478, 20.775], [5.121, 8.965, 19.136], [5.222, 1.785, 19.59], [0.367, 1.778, 24.933], [6.351, 3.456, 19.329], [7.855, 4.268, 16.456], [5.621, 1.777, 24.938], [9.449, 10.436, 19.604], [6.281, 5.735, 17.895], [1.514, 10.527, 24.513], [0.366, 5.279, 24.934], [2.767, 7.032, 22.931], [5.682, 7.029, 15.671], [5.127, 5.118, 19.55], [1.083, 3.582, 19.236], [7.77, 3.506, 20.797], [10.543, 10.528, 23.121], [8.417, 6.858, 15.882], [9.16, 1.856, 21.185], [5.291, 10.528, 23.125], [6.767, 7.027, 24.506], [2.808, 1.782, 24.889], [5.62, 8.777, 24.938], [0.999, 2.964, 14.351], [9.43, 1.779, 23.405], [3.923, 1.818, 21.283], [2.765, 3.533, 22.93], [8.018, 7.032, 22.92], [7.844, 7.022, 20.895], [6.505, 4.705, 14.307], [2.808, 8.78, 24.886], [4.18, 8.778, 23.415], [9.15, 8.682, 21.287], [7.799, 10.514, 20.754], [5.62, 5.278, 24.938], [8.06, 8.78, 24.874], [8.64, 9.709, 15.979], [2.646, 10.563, 20.87], [10.296, 1.93, 19.332], [0.366, 8.777, 24.935], [5.291, 3.528, 23.125], [1.15, 6.984, 19.335], [6.767, 10.527, 24.507], [9.431, 8.778, 23.404], [1.134, 0.861, 17.94], [6.633, 8.564, 20.547], [6.665, 1.735, 21.104], [5.292, 7.027, 23.123], [4.178, 5.278, 23.416], [2.765, 10.534, 22.93], [3.923, 5.291, 21.265], [2.306, 3.282, 15.703], [4.574, 4.517, 16.234], [4.862, 7.806, 12.602], [6.636, 5.415, 20.855], [10.372, 0.344, 16.705], [4.064, 2.518, 15.985], [4.362, 0.141, 12.697], [7.206, 8.696, 15.9], [3.069, 9.528, 15.897], [9.621, 9.909, 11.88], [0.265, 1.312, 15.041], [3.276, 0.797, 15.553], [9.253, 5.282, 16.064], [4.212, 7.007, 19.353], [3.826, 3.567, 19.319], [10.194, 4.487, 14.713], [5.158, 2.526, 14.455], [6.42, 10.645, 19.213], [9.256, 1.542, 17.479], [6.1, 5.403, 16.128], [4.924, 1.974, 17.443], [10.317, 5.327, 17.432], [3.781, 8.709, 14.531], [1.448, 5.269, 21.08], [5.628, 9.311, 13.462], [5.924, 9.934, 15.358], [1.367, 9.036, 20.59], [9.099, 7.002, 19.306], [10.318, 8.557, 19.48], [1.34, 9.298, 15.773]]}, "run_times": ["melt and quench of 2 cells with the learned potential PET-MAD, 64 runs (174 atoms): 2,181 to 5,642 s each on 4 vCPUs (AMD EPYC, Intel Xeon).", "r²SCAN relaxation, 128 runs (174 atoms): 111 to 949 s each on 16 vCPUs (AMD EPYC, Intel Xeon).", "HSE06 single point, 4 runs (174 atoms): 442 to 530 s each on 16 vCPUs (AMD EPYC)."]}